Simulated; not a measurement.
{"material": "amorphous ZnSnO₃", "defect": "Y in place of Sn", "method": "These results are calculated by density functional theory, in the hybrid HSE06 unless a key names another functional. The film is modelled by 6 periodic cells, with no surface, which were chosen from 8 for a low energy and a wide gap. First the learned potential PET-MAD-S 1.6 quenched them from the melt at about 60 K/ps, with springs to keep hot anions from pairing. r²SCAN then aged each by keeping whichever of over 100 local disturbances lowered it, and r²SCAN+rVV10 relaxed it to zero stress. Plain r²SCAN then relaxed its atoms once more. Each site is a random Sn atom of a cell. The film only relaxes about the defect, and isn't melted or annealed with it, so an impurity that was there during growth may be bonded otherwise. Our plane-wave PAW DFT code relaxed each charge at fixed volume and spin, first in r²SCAN (500 eV) from distorted starts and from the neighbouring charges' structures, and then in HSE06 (450 eV) from the best of those, at the k-point (¼, ¼, ¼), with Γ too for the band edges. Spin–orbit coupling and zero-point motion are left out. Charged cells have Kumagai and Oba's correction, and vertical levels that of Gake et al., both in our own code, with the film's dielectric constants from perturbation theory in r²SCAN, at Γ in one to three of its cells.", "known_error": "In our tests, mostly on vacancies, H and main-group guests in oxides and nitrides, a site's thermodynamic level in HSE06 moved by 0.05 eV in VASP at the same structures (root mean square), by 0.2 in a cell four times as large, and by 0.2 with 60% more starts, which moved a mean of six sites by 0.1. Most hardly moved, and a few by 1 eV or more. Those starts moved HSE06's vertical levels by 0.4 eV, and formation energies in both HSE06 and r²SCAN by 0.2, apart from two sites in Si₃N₄. Where we compared them, HSE06's gaps of such cells lay from about 1.5 eV under measured ones (SiO₂ and AlN) to about 1 over (Nb₂O₅), so whether a level near an edge is in a real film's gap isn't settled.", "check_against_measurements": "In HSE06, eleven vertical levels in amorphous oxides were 0.9 eV from measured absorption, photoemission and detrapping energies (root mean square), which misses our bar of 0.6, though an absorption also has the attraction that these leave out. The error in a change was 1.2 eV, against 2.1 for predicting none. HSE06's thermodynamic levels in two silicate glasses failed against redox potentials in melts: under 80% of pairs were in order, and changes were worse than predicting none. A melt compensates each charge and these cells don't, and the errors follow the defect's charge, by about 1 eV for each unit.", "definitions": "A level is the Fermi level at which two relaxed charges are equal in energy, whatever barrier lies between them. A vertical level keeps the atoms of its first charge, and has no attraction between electron and hole. Each method's edges are its own highest filled and lowest empty levels of the same cell with nothing added. They can be tail states, and they and the film's own traps can lie on the miscoordinated atoms that a fast quench leaves. U is the level at which a charge gains an electron less that at which it loses one. It is given only at sites where every carrier is on or beside the defect, and the spin on the Y changes in both steps with no bond between anions made or broken, so its mean needn't be the difference of the mean levels. A carrier counts as spread if under about half of it lies in a sphere of 15 atoms' volume. So small a cell can't hold a shallow, hydrogen-like state. A state with no unpaired electron is spin-restricted. Each method has its own state of each charge, which is the lowest that it found, except that one with a spread carrier has to be 0.7 eV lower to count, and one with a carrier trapped elsewhere 0.5 eV. Charges that weren't tried can be lower, as the film itself can trap further carriers. A bond is any contact within 0.45 Å of the covalent radii's sum that no third atom bridges at over 80°. Formation energies have the Fermi level at the method's own valence edge, and exchange atoms with hcp Y and grey Sn. They leave out what the glass itself gained, where undoing the defect shows a gain. If the Y held all the change, its formal valence would be the charge plus 4. An atom's spin or share is that in its Voronoi cell.", "charges_tried": ["0", "−1"], "site": "1 of 6", "place_angstrom": [5.17, 8.38, 2.98], "bonds_of_the_Sn_that_was_there_in_r2scan": "O at 2.00, O at 2.02, O at 2.06, O at 2.07, O at 2.07, O at 2.08 Å", "the_host_cells_atoms_by_number_of_bonds_in_r2scan": {"O": {"2": 1, "3": 37, "4": 25}, "Sn": {"4": 1, "5": 3, "6": 17}, "Zn": {"4": 13, "5": 8}}, "structure_before_relaxing_made_from_the_r2scan_host": {"lattice_angstrom": [[10.799, 0.252, 0.291], [0.252, 10.941, -0.074], [0.291, -0.074, 10.643]], "positions_angstrom": {"O1": [6.51, 0.92, 1.59], "O2": [8.51, 8.46, 8.79], "O3": [3.35, 7.03, 10.05], "O4": [1.83, 7.25, 5.17], "O5": [8.7, 5.5, 8.69], "O6": [9.95, 6.02, 1.6], "O7": [6.91, 10.3, 9.82], "O8": [4.83, 1.74, 10.33], "O9": [7.88, 2.51, 9.58], "O10": [3.38, 1.54, 7.78], "O11": [5.25, 3.6, 7.55], "O12": [9.6, 1.03, 5.96], "O13": [0.93, 9.76, 4.57], "O14": [3.6, 4.59, 0.73], "O15": [1.62, 7.01, 1.68], "O16": [9.94, 3.93, 10.55], "O17": [7.92, 3.6, 6.75], "O18": [5.85, 6.64, 6.92], "O19": [7.98, 9.49, 5.99], "O20": [0.37, 5.46, 3.86], "O21": [3.72, 10.07, 10.21], "O22": [7.04, 3.66, 1.33], "O23": [10.04, 3.41, 4.67], "O24": [1.67, 1.72, 10.28], "O25": [6.2, 4.75, 9.78], "O26": [8.6, 6.66, 6.14], "O27": [9.25, 11.02, 8.39], "O28": [8.6, 8.75, 1.28], "O29": [1.96, 3.29, 6.01], "O30": [10.8, 5.48, 7.01], "O31": [9.49, 2.58, 2.19], "O32": [4.8, 1.53, 5.27], "O33": [3.15, 5.47, 6.84], "O34": [3.21, 10.28, 5.42], "O35": [1.3, 3.38, 1.96], "O36": [5.71, 9.14, 1.21], "O37": [1.4, 10.39, 7.95], "O38": [10.59, 8.8, 6.87], "O39": [5.91, 4.59, 4.98], "O40": [3.18, 5.03, 4.1], "O41": [9.2, 10.91, 3.46], "O42": [5.79, 10.15, 3.89], "O43": [6.98, 7.64, 3.64], "O44": [5.98, 7.48, 9.57], "O45": [0.38, 8.91, 0.02], "O46": [1.98, 4.32, 9.0], "O47": [11.11, 6.68, 9.24], "O48": [5.64, 9.64, 7.41], "O49": [2.97, 8.11, 7.64], "O50": [1.06, 10.74, 1.96], "O51": [4.67, 7.82, 4.86], "O52": [1.94, 1.51, 4.16], "O53": [9.42, 0.45, 0.53], "O54": [4.78, 3.0, 2.86], "O55": [8.41, 5.19, 3.49], "O56": [4.76, 6.61, 2.02], "O57": [3.22, 8.94, 2.57], "O58": [7.09, 2.25, 4.18], "O59": [9.94, 8.42, 3.5], "O60": [6.85, 1.24, 7.35], "O61": [3.83, 0.55, 2.27], "O62": [10.58, 2.77, 7.88], "O63": [7.37, 6.58, 0.84], "Sn64": [2.48, 10.59, 3.38], "Sn65": [10.82, 4.52, 8.84], "Sn66": [9.68, 7.17, 7.73], "Sn67": [8.8, 1.93, 7.72], "Sn68": [8.12, 4.8, 10.51], "Sn69": [9.74, 9.96, 5.19], "Sn70": [7.51, 10.16, 7.87], "Sn71": [2.51, 0.41, 9.1], "Sn72": [6.2, 2.79, 5.97], "Sn73": [8.1, 1.92, 0.8], "Sn74": [10.1, 9.98, 1.9], "Sn75": [10.3, 4.42, 2.87], "Sn76": [1.59, 5.22, 5.44], "Sn77": [5.09, 10.94, 0.46], "Sn78": [5.5, 1.13, 3.38], "Sn79": [1.82, 8.97, 6.3], "Sn80": [7.45, 8.41, 10.55], "Sn81": [4.7, 6.2, 0.04], "Sn82": [8.53, 7.08, 2.59], "Sn83": [4.56, 5.96, 5.49], "Zn84": [5.11, 9.93, 5.66], "Zn85": [2.45, 8.61, 0.64], "Zn86": [6.69, 4.13, 3.25], "Zn87": [0.41, 2.14, 5.58], "Zn88": [4.82, 8.05, 8.12], "Zn89": [9.0, 1.83, 4.1], "Zn90": [2.35, 6.45, 8.49], "Zn91": [0.93, 7.38, 3.45], "Zn92": [10.67, 10.22, 9.44], "Zn93": [3.22, 3.55, 7.62], "Zn94": [0.45, 1.55, 1.29], "Zn95": [11.11, 7.16, 0.51], "Zn96": [2.97, 1.35, 5.91], "Zn97": [5.0, 3.22, 0.96], "Zn98": [6.78, 5.19, 7.82], "Zn99": [5.9, 2.32, 8.89], "Zn100": [7.08, 7.7, 5.61], "Zn101": [2.95, 5.79, 2.3], "Zn102": [2.87, 3.06, 3.32], "Zn103": [9.0, 4.88, 5.54], "Zn104": [2.08, 3.57, 0.09], "Y105": [5.17, 8.38, 2.98]}}, "gap_in_hse06_ev": 2.4, "gap_in_r2scan_ev": 1.2, "levels": [{"charges": "0/−1", "above_valence_edge_in_hse06_ev": 1.06, "below_conduction_edge_in_hse06_ev": 1.34, "above_valence_edge_in_r2scan_ev": 0.3, "notes_on_hse06": ["Here a carrier lies mainly on the film's atoms beyond the defect's first neighbours at charge 0, in a trap that the film has anyway or that the defect made."]}], "states_in_hse06": [{"charge": "0", "unpaired_electrons": 1, "carriers": "some trapped elsewhere in the film", "lowest_of_the_charges_tried_at_fermi_levels": "below 1.06 eV", "formation_energy_in_r2scan_ev": -2.79, "bonds_of_the_added_Y": "O at 2.13, O at 2.16, O at 2.22, O at 2.22, O at 2.27, O at 2.41 Å", "atoms_with_most_spin": [{"atom": "O15", "spin": 0.77, "from_the_added_atom_angstrom": 4.2, "bonds": "Zn at 1.95, Zn at 2.03, Zn at 2.13 Å"}, {"atom": "O3", "spin": 0.15, "from_the_added_atom_angstrom": 4.3, "bonds": "Zn at 1.99, Zn at 2.01, Sn at 2.01 Å"}], "other_minima": [{"uncorrected_energy_over_this_in_hse06_ev": 0.23, "unpaired_electrons": 1}, {"uncorrected_energy_over_this_in_hse06_ev": 0.89, "unpaired_electrons": 1}], "unpaired_electrons_tried_in_either_method": [1], "starts": {"HSE06": 3, "r²SCAN": 9}, "largest_force_ev_per_angstrom": 0.022, "relaxed_positions_of_atoms_that_moved_over_0.15_angstrom": {"O3": [3.19, 6.98, 10.26], "O14": [3.64, 4.48, 0.61], "O15": [1.62, 6.47, 1.56], "O20": [0.5, 5.52, 3.77], "O42": [5.98, 10.22, 3.98], "O51": [4.77, 7.78, 5.07], "O54": [4.65, 2.87, 2.82], "O56": [4.79, 6.46, 1.95], "O57": [2.74, 8.74, 2.58], "O59": [10.1, 8.41, 3.37], "O61": [3.85, 0.26, 2.35], "Zn85": [2.41, 8.77, 0.55], "Zn88": [4.89, 8.01, 8.0], "Zn91": [1.16, 7.48, 3.37], "Zn101": [3.14, 5.5, 2.32], "Zn102": [2.82, 3.0, 3.47]}}, {"charge": "−1", "unpaired_electrons": 0, "lowest_of_the_charges_tried_at_fermi_levels": "above 1.06 eV", "formation_energy_in_r2scan_ev": -2.5, "correction_included_in_hse06_ev": 0.11, "bonds_of_the_added_Y": "O at 2.13, O at 2.16, O at 2.21, O at 2.22, O at 2.27, O at 2.29 Å", "unpaired_electrons_tried_in_either_method": [0], "starts": {"HSE06": 1, "r²SCAN": 7}, "largest_force_ev_per_angstrom": 0.039, "relaxed_positions_of_atoms_that_moved_over_0.15_angstrom": {"O14": [3.63, 4.52, 0.58], "O15": [1.67, 6.82, 1.57], "O32": [4.72, 1.68, 5.23], "O42": [5.9, 10.25, 3.99], "O51": [4.75, 7.79, 5.05], "O56": [4.81, 6.46, 1.91], "O57": [2.92, 8.86, 2.6], "Zn91": [1.08, 7.39, 3.33], "Zn101": [3.03, 5.64, 2.22]}}]}